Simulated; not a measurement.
{"material": "Pm-3m Cu₃Au(111) on Fd-3m LaRu₂(111)", "family": "joints between two conductors", "design": {"substrate": "LaRu2", "film": "Cu3Au", "fit": 1}, "method": "One abrupt interface between two stoichiometric slabs in vacuum, at 0 K, with the film strained to the substrate. Indices are on the axes of each space group's standard setting. Each crystal was relaxed beforehand in r²SCAN+rVV10 in VASP. The learned potential PET-MAD ranked its faces and endings, and with D3 chose the arrangement, and but for magnetic metals and some other magnets set the film's thinning and inner displacements and each slab's far face, which DFT holds as they are. r²SCAN+rVV10 in our DFT code (PAW, 480 eV, dipole correction) relaxed up to 6 Å on each side of the interface, and the same atoms of each slab alone, for up to three pairs of endings. The values are those of the pair with the highest work of separation less the cost of its two cuts, which is the potential's less what the bare slabs gain in DFT.", "check_against_measurements": {"summary": "The works were compared with published values for 30 pairs. The 6 pairs of solid elements, whose values rest on estimated surface energies, were 0.27 J/m² off (root mean square), but the 24 of a metal on a carbide, nitride or boride, mostly measured as liquid drops and then raised by 28% (the median by which the solid metals' calculated surface energies exceed their liquids' measured surface tensions), were 1.3 J/m² too high on average, and their differences hardly beat predicting none (1.15 against 1.26 J/m²). The work functions of 41 faces, nearly all of elements, were 0.31 eV off, and 0.11 eV too low on average. Works between other compounds, and the distance, are unchecked. About a fifth of the library was added after this comparison: most of its magnets, ordered alloys and semimetals, every crystal of over 24 atoms, and those with Pr, Nd or a noble gas.", "properties": {"work of separation": {"bar": "missed, with an error in a change of 1.18 J/m², against a bar of 0.45 and 1.44 for predicting no change", "least_change_taken_as_resolved": "1.45 J/m²"}, "contact potential": {"bar": "missed, with an error in a change of 0.41 eV, against a bar of 0.30 and 0.82 for predicting no change", "least_change_taken_as_resolved": "0.45 eV"}}}, "warnings": ["Nothing tests how far the two crystals would react in time, or whether this interface could be grown. Other faces, endings or oxygen contents can give very different values."], "substrate": {"formula": "LaRu2", "space_group": "Fd-3m", "lattice_lengths_A": [7.657, 7.657, 7.657], "face": "(111)", "cells_in_the_ending": 1, "outer_planes_before_relaxing": "Ru, La at 0.6 Å, Ru₃ at 2.2 Å", "on_the_relaxed_bare_face": "each element's outermost atom lies at a depth of 0.0 Å for La and 0.0 Å for Ru", "bare_work_function_eV": 2.82}, "film": {"formula": "Cu3Au", "space_group": "Pm-3m", "lattice_lengths_A": [3.726, 3.726, 3.726], "face": "(111)", "cells_in_the_ending": 1, "outer_planes_before_relaxing": "Cu₃Au, Cu₃Au at 2.2 Å", "on_the_relaxed_bare_face": "each element's outermost atom lies at a depth of 0.0 Å for Au and 0.1 Å for Cu", "note": "The lattice lengths are the unstrained crystal's, and the bare levels the strained film's.", "bare_work_function_eV": 4.87}, "fit": "1 cell of Cu₃Au(111) on 1 of LaRu₂(111), with [1-10] along [10-1], in 25.4 Å² and 42 atoms; the film is strained by +2.8% and +2.8% in the plane and −2.0% along its normal", "values": {"work_of_separation_J_per_m2": 2.6, "shortest_distance_across_A": 2.66, "contact_potential_eV": 2.05}, "standard_errors": {}, "definitions": {"work_of_separation_J_per_m2": "The energy to part the interface into two relaxed slabs, with the film still strained.", "shortest_distance_across_A": "The shortest distance between an atom of the substrate and one of the film.", "contact_potential_eV": "The film's work function less the substrate's, on the bare faces that join."}, "search": ["the learned potential PET-MAD, with D3's dispersion, relaxed 32 placings of 2 pairs of endings, and has a work of separation of 2.87 J/m² for this one", "LaRu₂ ends, before relaxing and in one cell of its face, in Ru, La at 0.6 Å, Ru₃ at 2.2 Å", "Cu₃Au ends, before relaxing and in one cell of its face, in Cu₃Au, Cu₃Au at 2.2 Å"], "other_endings": ["in the same DFT with LaRu₂ ending in La, Ru₃ at 1.7 Å, which ranks 0.96 J/m² behind: contact potential +2.78 eV and work of separation 1.62 J/m², with a bare work function of 2.08 eV for LaRu₂ and Cu–La nearest across (its joined cell's furthest atom, of Cu, moved 1.09 Å)"], "bonding": "shortest distance across 2.66 Å (Cu–Ru, the film's atom first); contacts within 1.17 times their covalent radii and 0.7 Å of both atoms' shortest: Cu–Ru 11.8 per nm² at 2.66–2.67 Å, Cu–La 11.8 per nm² at 2.93–2.94 Å", "structure": {"cell_A": [[5.415, 0.0, 0.0], [-2.707, 4.689, 0.0], [0.0, 0.0, 38.4]], "symbols": "La Ru Ru Ru La Ru La Ru Ru Ru La Ru La Ru Ru Ru La Ru Cu Cu Cu Au Cu Cu Cu Au Cu Cu Cu Au Cu Cu Cu Au Cu Cu Cu Au Cu Cu Cu Au", "substrate_atoms": 18, "positions_from_the_learned_potential_A": [[2.7, 4.69, 6.77], [1.37, 2.32, 8.28], [4.06, 2.33, 8.28], [2.7, 0.0, 8.28], [2.7, 4.68, 10.02], [-0.01, 3.12, 10.46], [2.7, 1.56, 11.1], [-1.35, 3.91, 12.74], [1.35, 3.91, 12.74], [0.0, 1.56, 12.74], [2.71, 1.57, 14.47], [-0.0, 0.01, 14.86], [-0.02, 3.15, 15.52], [4.15, 0.74, 17.24], [1.24, 0.77, 17.21], [2.67, 3.24, 17.21], [-0.03, 3.16, 18.91], [2.71, 1.58, 19.05], [1.35, 4.02, 31.53], [-1.51, 4.02, 31.53], [-0.08, 1.53, 31.53], [2.63, 1.63, 31.63], [1.29, 0.85, 29.49], [3.97, 0.86, 29.49], [2.63, 3.17, 29.49], [-0.08, 3.19, 29.5], [3.98, 2.4, 27.41], [1.28, 2.41, 27.41], [2.63, 0.07, 27.41], [5.34, 0.06, 27.41], [1.27, 3.97, 25.34], [-1.43, 3.97, 25.33], [-0.08, 1.63, 25.33], [2.63, 1.63, 25.29], [1.2, 0.81, 23.25], [4.05, 0.81, 23.24], [2.63, 3.28, 23.25], [-0.07, 3.19, 23.24], [3.87, 2.36, 21.28], [1.41, 2.33, 21.27], [2.62, 0.18, 21.27], [5.33, 0.07, 20.87]], "relaxed_positions_A": [[2.7, 4.69, 6.77], [1.37, 2.32, 8.28], [4.06, 2.33, 8.28], [2.7, 0.0, 8.28], [2.7, 4.68, 10.02], [-0.01, 3.12, 10.46], [2.7, 1.56, 11.1], [-1.35, 3.91, 12.74], [1.35, 3.91, 12.74], [0.0, 1.56, 12.74], [2.71, 1.57, 14.44], [-0.0, 0.01, 14.83], [-0.01, 3.15, 15.52], [4.14, 0.75, 17.24], [1.23, 0.75, 17.23], [2.69, 3.26, 17.23], [-0.03, 3.16, 18.88], [2.66, 1.6, 19.04], [1.4, 3.99, 31.55], [-1.46, 3.99, 31.55], [-0.03, 1.51, 31.55], [2.68, 1.6, 31.66], [1.34, 0.83, 29.52], [4.01, 0.83, 29.51], [2.68, 3.14, 29.52], [-0.03, 3.16, 29.52], [4.03, 2.38, 27.43], [1.33, 2.38, 27.43], [2.68, 0.04, 27.43], [5.39, 0.03, 27.43], [1.31, 3.94, 25.35], [-1.39, 3.94, 25.35], [-0.04, 1.61, 25.35], [2.67, 1.6, 25.31], [1.23, 0.79, 23.26], [4.07, 0.79, 23.25], [2.65, 3.25, 23.26], [-0.05, 3.17, 23.24], [3.89, 2.34, 21.28], [1.41, 2.33, 21.29], [2.64, 0.17, 21.28], [5.35, 0.05, 20.89]], "largest_force_eV_per_A": 0.031}, "run_times": ["structure search with the learned potential PET-MAD and D3 (42 atoms): 118 s on 16 vCPUs (Intel Xeon).", "r²SCAN+rVV10 relaxation of a slab in our DFT code, 3 runs (24 to 42 atoms): 48 to 178 s each on 16 vCPUs (AMD EPYC).", "r²SCAN+rVV10 single point of a slab in our DFT code, 3 runs (24 to 42 atoms): 58 to 147 s each on 16 vCPUs (AMD EPYC).", "r²SCAN+rVV10 relaxation of a slab in our DFT code, 2 runs (18 atoms): 52 to 144 s each on 16 vCPUs (AMD EPYC).", "r²SCAN+rVV10 single point of a slab in our DFT code, 2 runs (18 atoms): 44 to 51 s each on 16 vCPUs (AMD EPYC)."]}